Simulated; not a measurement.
{"formula": "C28H26N4O10S2", "space_group": "P-1", "property": "orbital make-up of the electronic states", "method": {"name": "r²SCAN+rVV10, with Löwdin's projections of the states", "program": "our DFT code", "known_error": "In our tests on 61 crystals, our DFT code and VASP agreed within 0.05 eV on a centre and 1 point on a share nine times in ten, but another choice of orbitals often changes a share by 10 to 60% of itself, and typically moves a centre by 0.1 eV, or by 0.3 for an early metal's d and 0.7 for a metal's p."}, "notes": ["Our DFT code projects the states on free atoms' orbitals, made orthogonal by Löwdin's method, and our own script averages over energy, so counts and shares are approximate.", "A shell's centre is the mean energy of the middle 80% of its filled states, over all its element's atoms, and its marks are the means around their 10% and 90% points. Its count includes its share of the bonds, so a formally empty shell has one too.", "Energies are from the valence-band top, and states are counted down to −12 eV. A shell may have gaps between its marks, so its centre is a mean and needn't be a level. Weight in a distant band can pull a mark far out, and the centre too.", "The shares of the highest filled and the lowest empty state are means over any states that are degenerate with them. Those within 0.3 eV can differ, since a flatter band nearby can outweigh that state.", "The rest of the states lies in shells that aren't named, such as most elements' outer s, or in no orbital, as between the atoms.", "The remaining notes are on the crystal's structure and ground state.", "In a crystal of molecules, the gap in r²SCAN+rVV10 was typically 35 to 45% narrower than by G₀W₀ in our tests."], "caution": "Some of these results are doubtful; see the notes after them.", "structure": {"cell": {"a": 5.484, "b": 7.868, "c": 15.741, "alpha": 81.38, "beta": 86.98, "gamma": 77.84}, "sites": [["C", "2i", 0.0018, 0.0201, 0.2684], ["C", "2i", 0.1253, 0.0698, 0.1939], ["C", "2i", 0.1551, 0.1672, 0.993], ["C", "2i", 0.1935, 0.6838, 0.8416], ["C", "2i", 0.1813, 0.2695, 0.065], ["C", "2i", 0.2255, 0.8754, 0.7095], ["C", "2i", 0.2568, 0.5607, 0.527], ["C", "2i", 0.3262, 0.7276, 0.7677], ["C", "2i", 0.3109, 0.3541, 0.6628], ["C", "2i", 0.3311, 0.1993, 0.9172], ["C", "2i", 0.3434, 0.9218, 0.6271], ["C", "2i", 0.3417, 0.6327, 0.4482], ["C", "2i", 0.3802, 0.0533, 0.4973], ["C", "2i", 0.4136, 0.4278, 0.5792], ["H", "2i", 0.0354, 0.799, 0.0308], ["H", "2i", 0.083, 0.9005, 0.3088], ["H", "2i", 0.0672, 0.6048, 0.5492], ["H", "2i", 0.0861, 0.5941, 0.219], ["H", "2i", 0.1226, 0.4106, 0.0478], ["H", "2i", 0.1961, 0.0264, 0.0162], ["H", "2i", 0.2607, 0.5671, 0.8869], ["H", "2i", 0.2171, 0.7348, 0.4085], ["H", "2i", 0.3044, 0.9964, 0.1744], ["H", "2i", 0.2905, 0.6199, 0.1471], ["H", "2i", 0.3742, 0.2435, 0.0851], ["H", "2i", 0.3972, 0.1993, 0.7723], ["H", "2i", 0.5053, 0.6418, 0.7574], ["O", "2i", 0.0884, 0.3952, 0.6814], ["O", "2i", 0.1785, 0.5429, 0.1714], ["O", "2i", 0.3123, 0.1194, 0.8542], ["O", "2i", 0.4809, 0.2969, 0.9219], ["O", "2i", 0.4763, 0.2449, 0.7127], ["N", "2i", 0.0307, 0.2178, 0.1413], ["N", "2i", 0.2271, 0.0402, 0.566], ["S", "2i", 0.3496, 0.1789, 0.3978]], "relaxed_in": "r²SCAN+rVV10", "starting_structure": "a measured one from the Crystallography Open Database"}, "values": {"filled_shells": {"C 2p": {"electrons_per_atom": 2.6, "centre_eV": -5.15, "lower_mark_eV": -9.6, "upper_mark_eV": -1.4}, "H 1s": {"electrons_per_atom": 0.6, "centre_eV": -5.84, "lower_mark_eV": -10.0, "upper_mark_eV": -2.9}, "O 2p": {"electrons_per_atom": 4.8, "centre_eV": -2.95, "lower_mark_eV": -7.2, "upper_mark_eV": -0.4}, "N 2p": {"electrons_per_atom": 3.3, "centre_eV": -5.28, "lower_mark_eV": -10.9, "upper_mark_eV": -1.4}, "S 3p": {"electrons_per_atom": 3.8, "centre_eV": -3.62, "lower_mark_eV": -7.6, "upper_mark_eV": -1.1}}, "shares_within_0.3_eV_of_the_valence_band_top_percent": {"O 2p": 63, "C 2p": 29, "N 2p": 3, "S 3p": 2, "H 1s": 1, "the rest": 2}, "shares_within_0.3_eV_of_the_conduction_band_bottom_percent": {"C 2p": 62, "N 2p": 23, "S 3p": 11, "O 2p": 1, "H 1s": 1, "the rest": 3}, "shares_of_the_highest_filled_state_percent": {"C 2p": 68, "O 2p": 17, "S 3p": 7, "N 2p": 7, "the rest": 1}, "shares_of_the_lowest_empty_state_percent": {"C 2p": 63, "N 2p": 23, "S 3p": 10, "H 1s": 1, "O 2p": 1, "the rest": 2}}, "ground_state": {"method": "r²SCAN+rVV10", "program": "our DFT code", "energy_above_hull_meV_per_atom": 201, "magnetic_order": "none"}, "notes_on_the_results": {"notes": ["What a shell has below the lowest energy that is counted, as in the 2s bands of N, O and F, is left out, so its count can be short. That limit may run through a band here, so the marks and centres of N 2p may depend on it.", "The remaining notes are on the crystal's structure and ground state.", "Its volume ends 6% smaller than in the measured structure from which it began. The calculation leaves out thermal and zero-point expansion."]}, "run_times": {"this_property": ["Our DFT code, r²SCAN+rVV10 single point with density of states (70 atoms, 60 k-points, 352-point k-mesh for the density of states): 5.5 min on 16 vCPUs (Intel Xeon)."]}}